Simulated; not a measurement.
{"formula": "CaZn(AsO4)(OH)", "space_group": "P2_12_12_1", "property": "Pockels effect", "method": {"name": "r²SCAN perturbation theory for χ⁽²⁾, the Raman tensors, the Born charges and the vibrations at Γ, in a clamped cell at 0 K and at low optical frequency", "program": "The DFT code, with our own scripts for combining those by Veithen, Gonze and Ghosez's formula", "known_error": "In our tests on ten bulk crystals with gaps over 1.5 eV in r²SCAN, a main entry was typically 16% from the measured one and 0.6 to 1.3 times it, but three or four times off against films of AlN and GaN, and other entries were rougher."}, "notes": ["r is in Voigt's notation, with x, y and z along a, b and c. Symmetry gives the entries that aren't listed, and all change sign in the inverted crystal.", "Each largest value is over all polarisations of the light and directions of the field. The field's sense, which isn't given, is the one that makes r positive, and its parts' signs follow that.", "A field E changes the refractive index n by −n³rE/2.", "The groups that contain hydrogen are held in one orientation here. In a real crystal such groups often turn or are disordered, which can average their share of the effect away.", "r²SCAN can make the gap of an oxide of Zn far too narrow and the electrons' response too large, as in our tests it made ZnO's d₃₃ three times what Zu et al. (arXiv:2304.14532) measured.", "The remaining notes are on the crystal's structure and ground state.", "The gap in r²SCAN is typically 20 to 30% too narrow, by our tests."], "values": {"largest_r_pm_per_V": 0.07, "largest_n3r_pm_per_V": 0.43, "largest_n3r_over_the_permittivity_along_the_field_pm_per_V": 0.04, "of_the_largest_r": {"light_polarised": "at θ = 45° from z and φ = 90° from x", "field": "along a", "electrons_part_pm_per_V": 0.13, "ions_part_pm_per_V": -0.06, "clamped_permittivity_along_the_field": 9.85, "vibrations_that_give_most": [{"frequency_cm-1": 100, "part_pm_per_V": -0.24, "kinetic_energy": "71% on Zn, 17% on O and 11% on As"}, {"frequency_cm-1": 209, "part_pm_per_V": 0.22, "kinetic_energy": "52% on O, 23% on Ca and 18% on As"}, {"frequency_cm-1": 786, "part_pm_per_V": -0.17, "kinetic_energy": "88% on O and 12% on As"}]}, "r_pm_per_V": {"r41": 0.07, "r52": 0.05, "r63": 0.03}, "electrons_parts_pm_per_V": {"r41": 0.13, "r52": 0.13, "r63": 0.13}, "ions_parts_pm_per_V": {"r41": -0.06, "r52": -0.08, "r63": -0.1}, "refractive_indices_for_light_polarised": {"along a": 1.796, "along b": 1.79, "along c": 1.82}}, "measured": ["Measured: refractive index 1.783 (austinite, at 589 nm, greatest principal value).", "Measured: refractive index 1.759 (austinite, at 589 nm, least principal value).", "Measured: refractive index 1.763 (austinite, at 589 nm, middle principal value)."], "structure": {"cell": {"a": 5.921, "b": 7.495, "c": 9.03}, "sites": [["Ca", "4a", 0.0239, 0.1308, 0.1718], ["Zn", "4a", 0.2423, 0.2643, 0.5062], ["H", "4a", 0.0215, -0.0061, 0.4796], ["As", "4a", 0.0172, 0.6239, 0.6766], ["O", "4a", 0.0082, 0.1078, 0.4271], ["O", "4a", 0.0108, 0.948, 0.9425], ["O", "4a", 0.0915, 0.7929, 0.5622], ["O", "4a", 0.2309, 0.1519, 0.7324], ["O", "4a", 0.2433, 0.6035, 0.791]], "relaxed_in": "r²SCAN", "starting_structure": "a measured one from the Crystallography Open Database"}, "ground_state": {"method": "r²SCAN", "program": "dft", "energy_above_hull_meV_per_atom": 0, "magnetic_order": "none"}, "notes_on_the_results": {"notes": ["The electrons' response keeps r²SCAN's own gap, which is about 3.5 eV on its k-mesh, though a mesh can miss the band edges. The cell is clamped, as above its acoustic resonances, so the part that a piezoelectric strain adds is left out.", "An assumed error of 0.06 eV/Å² in the force constants could change the largest r by about 0.03 pm/V.", "The product n³r is largest for about the same light and field as r.", "The ratio of n³r to the clamped permittivity along the field is largest for about the same light and field as r."]}, "run_times": {"this_property": ["r²SCAN DFPT Raman tensors and χ⁽²⁾ with their ground state (36 atoms, 18 k-points, 60-point k-mesh for the density and further k-points of its own for the field's response): 4.6 min on 16 vCPUs (Intel Xeon).", "r²SCAN DFPT Γ-point phonons, permittivity and Born charges with their ground state (36 atoms, 24 k-points, further k-points of its own for the field's response): 1.9 min on 16 vCPUs (AMD EPYC).", "Together these used 1.7 vCPU-hours."]}}